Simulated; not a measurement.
{"step": "SiHCl3* → SiCl3* + H*", "face": "HfSi(210)", "about": "Part of a network of reactions for the thermal atomic layer deposition of HfSi on itself. The slab was cut from the crystal at rev-vdW-DF2's lattice (a = 6.878, b = 3.778, c = 5.234 Å), and is 6.0 Å thick, with its lowest 42% of atoms held and Si outermost. In rev-vdW-DF2 it had the lowest surface energy of 39 endings of 9 low-index faces that aren't polar, each in its smallest cell, at chemical potentials midway between those of the film's equilibria with its two neighbouring solids. In rev-vdW-DF2's tests of this slab with Cl, CO and an adatom, a finer k-mesh than the energies' moved an energy of adsorption by up to 0.004 eV (0.2%), a wider cell (where the site was the same) by 0.009 eV (0.5%), and more held layers by 0.07 eV (4.1%), where the percentages are of those energies' mean size.", "method": "Plane-wave PAW DFT in our DFT code. rev-vdW-DF2 made the structures and vibrations, from starts that learned potentials proposed, and r²SCAN+rVV10, optB88-vdW and RPBE are single points on those structures. optB88-vdW is close kin to rev-vdW-DF2, so their agreement shows little, and RPBE has no dispersion, so it binds large fragments too weakly. A star marks what is adsorbed. Each fragment is alone in its cell on a clean face, where a film that grows is crowded and rough. Energies are electronic, with no zero-point energy unless they say so. The slab is Hf24Si24, with its lowest 20 atoms held, in a cell of 1.07 nm² by 22.5 Å, with a dipole correction. Its k-mesh is 2×2 shifted for structures and 3×3 for energies, which are extrapolated from a Gaussian smearing of 0.2 eV. Each energy had a search for lower electronic states. rev-vdW-DF2's also tested for a magnet, and the other methods have spin only where it found one. Wavenumbers are with the slab held still, so by the reduced mass the stretch of a bond to one of its atoms is too low, by up to about half where that atom is much the lighter. Reactants and products are each at their lowest found, and apart, from runs that aren't among those timed here. For a metal complex that any cycle doses, a whole silane, H2, O2, O3 and N2O, that is only among the forms in which it lands from the gas. Free molecules and solids were relaxed in rev-vdW-DF2 too, in cells and meshes of their own, and each method has one cutoff for them and the slab. Atoms count as bonded within 1.22 times the sum of their covalent radii plus 0.1 Å, and hollows of different stacking aren't told apart.", "search": "The learned potential PET-MAD began 18 scans and 40 guesses with the bonds half made, and refined the lowest, which it also tried at 24 other places. Another learned potential climbed from 32 copies of the lowest tops. DFT tried 2 of the lowest paths, and a lower one may exist. Moves between sites and conformers are taken to be faster than the step. One calculator jumped between all these structures, which is the likely cause of any warning on its trajectory's energy.", "known_errors": ["Against 15 barriers of small molecules on Ru, Rh, Ir and NiAl, derived from measurements (three are those of functionals that match molecular beams, one of them RPBE), the mean absolute error was 0.41 eV (46% of the mean size) in rev-vdW-DF2, 0.50 (55%) in r²SCAN+rVV10, 0.35 (39%) in optB88-vdW and 0.16 (18%) in RPBE. On average rev-vdW-DF2 put the 7 from the gas 0.56 eV (77%) too low, the 5 splittings on the surface 0.29 eV (31%) too low and the 3 recombinations 0.28 eV (22%) too high. In rev-vdW-DF2, 29 differences between them of over 0.2 eV (0.87 on average) were 58% off, and 86% had the right sign. So rev-vdW-DF2 missed our pass mark (0.2 eV and 25%, with differences under 50% off and 85% right in sign). RPBE met it. Trends between faces are barely tested. No measured case had a halogen, a precursor or a large ligand, or was on Mo or a silicide.", "A random 162 steps were searched again on PET-MAD alone, about three times as hard and from another seed. In rev-vdW-DF2 its top was over 0.1 eV lower (about 14% of a typical barrier) in 24, and that much higher in 11. Only 10 of the lower ones were converged saddles that lead to the products, and those were at most 0.5 eV lower.", "As a test of the program alone, VASP made r²SCAN+rVV10 single points on the same structures for 1099 steps of smaller fragments without spin. Its barriers differed from our DFT code's by a mean 0.004 eV (0.6% of their mean size), and by at most 0.03."], "outcome": "The top is a saddle that was converged on DFT's forces, with a negative curvature along its mode. DFT relaxations from its two sides gave the structures before and after it. Those could stop at 0.05 eV/Å, so either may be a shelf and no true minimum.", "top_above_the_reactants_eV": {"rev-vdW-DF2": 0.01, "r²SCAN+rVV10": 0.02, "optB88-vdW": 0.01, "RPBE": 0.01, "range": "0.01 eV, of values near zero (0.01 eV without RPBE)"}, "top_above_the_free_molecule_eV": {"rev-vdW-DF2": -1.71, "r²SCAN+rVV10": -1.7, "optB88-vdW": -1.67, "RPBE": -0.51, "range": "1.20 eV, 86% of their mean size (0.04 eV without RPBE)", "signs": "agree"}, "reaction_energy_eV": {"rev-vdW-DF2": -0.38, "r²SCAN+rVV10": -0.31, "optB88-vdW": -0.41, "RPBE": -0.37, "range": "0.10 eV, 27% of their mean size (0.10 eV without RPBE)", "signs": "agree"}, "rates": {"about": "By transition-state theory, at kT/h over the highest in free energy of the top and the two sides, with no tunnelling, diffusion or count of equivalent paths. Where two fragments meet, a constant is per site, and is to be multiplied by both coverages. The adsorbate's atoms vibrate harmonically on a rigid slab, with imaginary modes and those under 50 cm⁻¹ raised to that, which understates the entropy of what is loosely bound.", "°C": [200, 300, 400], "forward": {"rev-vdW-DF2_zero_point_change_to_the_top_eV": -0.04, "rev-vdW-DF2_prefactor_over_the_top_at_300_°C_per_s": "2.2e+12", "log10_rate_constant_per_s": {"rev-vdW-DF2": [12.6, 12.6, 12.6], "r²SCAN+rVV10": [12.5, 12.5, 12.5], "optB88-vdW": [12.6, 12.6, 12.6], "RPBE": [12.6, 12.6, 12.6], "range": [0.1, 0.1, 0.1], "range_without_RPBE": [0.1, 0.1, 0.1]}}, "backward": {"rev-vdW-DF2_zero_point_change_to_the_top_eV": -0.01, "rev-vdW-DF2_prefactor_over_the_top_at_300_°C_per_s": "1.7e+12", "log10_rate_constant_per_s": {"rev-vdW-DF2": [8.3, 9.0, 9.5], "r²SCAN+rVV10": [8.8, 9.4, 9.8], "optB88-vdW": [7.9, 8.6, 9.2], "RPBE": [8.3, 9.0, 9.5], "range": [0.9, 0.8, 0.6], "range_without_RPBE": [0.9, 0.8, 0.6]}}, "from_the_gas": {"about": "Of an ideal gas that is trapped at every collision, and then either leaves or takes this step, on 15 sites a nm².", "collisions_per_site_and_s_at_10_Pa": [6900.0, 6300.0, 5800.0], "log10_chance_per_collision": {"rev-vdW-DF2": [0.0, 0.0, 0.0], "r²SCAN+rVV10": [0.0, 0.0, 0.0], "optB88-vdW": [0.0, 0.0, 0.0], "RPBE": [0.0, -0.2, -0.5], "range": [0.0, 0.2, 0.5], "range_without_RPBE": [0.0, 0.0, 0.0]}}}, "in_rev-vdW-DF2": {"apart": {"SiHCl3*": "Cl to 1 Hf (×2); Si to 2 Hf; H to 1 Hf", "SiCl3*": "Si to 1 Hf; Cl to 1 Hf (×2)", "H*": "H to 2 Hf"}, "along_the_path": {"before": {"eV_against_the_top_on_the_structures_mesh": 0.0, "parting_Si2–H3_Å": 1.68, "bonded": "Cl to 1 Hf (×2); Si to 2 Hf; H to 1 Hf"}, "top": {"eV_against_the_top_on_the_structures_mesh": 0.0, "parting_Si2–H3_Å": 1.78, "bonded": "Cl to 1 Hf (×2); Si to 2 Hf; H to 1 Hf"}, "after": {"eV_against_the_top_on_the_structures_mesh": -0.37, "parting_Si2–H3_Å": 2.74, "bonded": "Cl to 1 Hf (×2); Si to 1 Hf; H to 2 Hf"}}, "at_the_top": {"bonds_to_the_slab_Å": {"Cl1–Hf(s)": [2.58], "Si2–Hf(s)": [2.59, 3.16], "H3–Hf(s)": [1.95], "Cl4–Hf(s)": [2.77]}, "own_bonds_Å": {"Cl1–Si2": 2.33, "Si2–H3": 1.78, "Si2–Cl4": 2.26, "Si2–Cl5": 2.08}, "bader_charge_e": -1.05, "bader_charges_e": {"Cl1": -0.68, "Si2": 1.52, "H3": -0.46, "Cl4": -0.71, "Cl5": -0.72}, "work_function_eV": {"clean": 4.4, "with_it": 4.83}, "d_band_centre_of_the_bonded_atoms_when_clean_eV": 1.4, "largest_move_of_a_slab_atom_Å": 0.19, "wavenumbers_cm-1": "54i 55 72 116 136 149 168 183 214 293 304 415 506 681 1424", "structure_Å": "Cl1 0.00 0.00 2.23; Si2 0.79 2.11 1.62; H3 1.70 3.46 0.91; Cl4 -1.03 3.27 2.27; Cl5 1.98 2.29 3.32; Hf(s) 0.58 -0.44 -0.25; Hf(s) 1.26 2.74 -0.85; Hf(s) -1.76 4.12 -0.26"}}, "doubts": ["Some of these results are doubtful; see the notes after them."], "notes_on_the_results": {"doubts": ["On PET-MAD the molecule broke as it landed in 13 of 112 tries, so it probably also has a faster way to split than this one."]}, "run_times": ["a search for a fragment's poses with the learned potential PET-MAD (53 atoms): 322 s on 16 vCPUs (AMD EPYC).", "a search for a step's saddles with the learned potential PET-MAD (53 atoms): 1,220 s on 16 vCPUs (Intel Xeon).", "rev-vdW-DF2 search for a saddle and its ends in our DFT code, with the learned potential PET-MAD choosing the steps (53 atoms): 541 s on 16 vCPUs (AMD EPYC).", "rev-vdW-DF2 relaxation of a slab in our DFT code (48 atoms): 69 s on 16 vCPUs (Intel Xeon).", "rev-vdW-DF2 single point on a slab in our DFT code, with a search for lower electronic states, 3 runs (48 to 53 atoms): 25 to 248 s each on 16 vCPUs (AMD EPYC, Intel Xeon).", "r²SCAN+rVV10 single point on a slab in our DFT code, with a search for lower electronic states, 2 runs (48 to 53 atoms): 90 to 386 s each on 16 vCPUs (AMD EPYC, Intel Xeon).", "optB88-vdW single point on a slab in our DFT code, with a search for lower electronic states, 2 runs (48 to 53 atoms): 36 to 50 s each on 16 vCPUs (AMD EPYC).", "RPBE single point on a slab in our DFT code, with a search for lower electronic states, 2 runs (48 to 53 atoms): 24 to 27 s each on 16 vCPUs (AMD EPYC).", "searches for saddles and their ends with a learned potential, and not DFT (53 atoms): 28 s on one shared H100.", "rev-vdW-DF2 force constants of an adsorbate by finite differences in our DFT code (53 atoms): 765 s on 16 vCPUs (Intel Xeon)."]}